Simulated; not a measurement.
{"formula": "Li4BiCuO6", "space_group": "C2", "property": "orbital make-up of the electronic states", "method": {"name": "r²SCAN, with Löwdin's projections of the states", "program": "our DFT code", "known_error": "In our tests on 61 crystals, our DFT code and VASP agreed within 0.05 eV on a centre and 1 point on a share nine times in ten, but another choice of orbitals often changes a share by 10 to 60% of itself, and typically moves a centre by 0.1 eV, or by 0.3 for an early metal's d and 0.7 for a metal's p."}, "notes": ["Our DFT code projects the states on free atoms' orbitals, made orthogonal by Löwdin's method, and our own script averages over energy, so counts and shares are approximate.", "A shell's centre is the mean energy of the middle 80% of its filled states, over all its element's atoms, and its marks are the means around their 10% and 90% points. Its count includes its share of the bonds, so a formally empty shell has one too.", "What a shell has below the lowest energy that is counted, as in the 2s bands of N, O and F, is left out, so its count can be short.", "Energies are from the valence-band top, and states are counted down to −12 eV, or −17 for Bi 6s. A shell may have gaps between its marks, so its centre is a mean and needn't be a level. Weight in a distant band can pull a mark far out, and the centre too.", "The shares of the highest filled and the lowest empty state are means over any states that are degenerate with them. Those within 0.3 eV can differ, since a flatter band nearby can outweigh that state.", "The rest of the states lies in shells that aren't named, such as most elements' outer s, or in no orbital, as between the atoms. Most metals' empty p shells aren't projected on, so their neighbours' counts and shares take in part of that weight.", "These states are calculated without spin–orbit coupling, which would split Bi 6p.", "The remaining notes are on the crystal's structure and ground state.", "r²SCAN can choose the wrong magnetic order, or give one to a crystal that really has none."], "caution": "The crystal's structure or ground state is in some doubt; see the notes after the results.", "values": {"filled_shells": {"Bi 6s": {"electrons_per_atom": 1.0, "centre_eV": -8.78, "lower_mark_eV": -8.9, "upper_mark_eV": -7.6}, "Bi 6p": {"electrons_per_atom": 1.1, "centre_eV": -4.21, "lower_mark_eV": -5.2, "upper_mark_eV": -2.2}, "Cu 3d": {"electrons_per_atom": 8.9, "centre_eV": -3.34, "lower_mark_eV": -5.1, "upper_mark_eV": -1.1}, "O 2p": {"electrons_per_atom": 5.1, "centre_eV": -2.22, "lower_mark_eV": -4.7, "upper_mark_eV": -0.6}}, "shares_within_0.3_eV_of_the_valence_band_top_percent": {"O 2p": 76, "Cu 3d": 20, "the rest": 3}, "shares_within_0.3_eV_of_the_conduction_band_bottom_percent": {"O 2p": 50, "Cu 3d": 45, "Bi 6p": 1, "the rest": 4}, "shares_of_the_highest_filled_state_percent": {"O 2p": 78, "Cu 3d": 20, "the rest": 2}, "shares_of_the_lowest_empty_state_percent": {"O 2p": 47, "Cu 3d": 46, "Bi 6p": 1, "the rest": 5}}, "structure": {"cell": {"a": 5.193, "b": 9.083, "c": 5.151, "beta": 108.58}, "sites": [["Li", "2a", 0, 0, 0], ["Li", "2a", 0, 0.3215, 0], ["Li", "2a", 0, 0.6968, 0], ["Li", "2b", 0, 0.17, 0.5], ["Bi", "2b", 0, 0.5041, 0.5], ["Cu", "2b", 0, 0.8365, 0.5], ["O", "4c", 0.2416, 0.8413, 0.2649], ["O", "4c", 0.2612, 0.4901, 0.2648], ["O", "4c", 0.2271, 0.6758, 0.7389]], "relaxed_in": "r²SCAN", "starting_structure": "a calculated one from the Open Quantum Materials Database"}, "ground_state": {"method": "r²SCAN", "program": "our DFT code", "energy_above_hull_meV_per_atom": 9, "magnetic_order": "antiferromagnetic"}, "notes_on_the_results": {"notes": ["The remaining notes are on the crystal's structure and ground state.", "Without a U, the gap in r²SCAN of a compound with moments on an open d shell can be several times too narrow."]}, "run_times": {"this_property": ["Our DFT code, r²SCAN single point with density of states (24 atoms, 108 k-points, 1,014-point k-mesh for the density of states, spin-polarised): 4.8 min on 16 vCPUs (Intel Xeon)."]}}